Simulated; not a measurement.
{"formula": "Ge(SeO3)2", "space_group": "P2_1/c", "property": "point defect", "of": {"defect": "interstitial Ge"}, "method": {"name": "r²SCAN supercell at one k-point, searched from several starting structures in PBEsol, corrected for its size, and set against HSE06's band edges", "program": "VASP 6.6.1, with our DFT code for the band edges and the permittivity, and pydefect 0.10.1 for the correction", "known_error": "This sort of defect wasn't checked systematically, but donors' levels deeper than 0.1 eV were 0.4 eV from measured ones on average, and anion vacancies' 0.6 eV; formation energies were 0.5 eV off for Schottky and Frenkel pairs, nearly all in halides, and a like calculation of neutral oxygen vacancies was 0.8 eV off."}, "notes": ["Charges from +4 to −2 were calculated, in a supercell of 72 atoms whose images lie 10.1 Å apart. There, at one mean-value k-point, away from Γ, VASP relaxed 26 defect structures with PBEsol, and then, with r²SCAN, the best at each charge that the defect held. A relaxation stops, often at its first step in the second functional, once it is predicted to gain under 4 meV more in the first or 8 meV in the second, and that gain is counted. One that runs out of steps may have up to 50 meV left. The size correction (after Kumagai and Oba) uses a static permittivity of 6.4 to 8.9 by axis.", "Each charge's spin was chosen at a k-point that splits degenerate levels, and in PBEsol unless another came close there, so a higher one may be the true one. Only its likeliest places were calculated, so a lower one may have been missed. Only the nearest neighbours are listed, so longer bonds may be left out.", "The remaining notes are on the crystal's structure and ground state.", "The gap in r²SCAN is typically 20 to 30% too narrow, by our tests."], "caution": "Some of these results are doubtful; see the notes after them.", "structure": {"cell": {"a": 5.067, "b": 6.879, "c": 8.83, "beta": 124.1}, "sites": [["Ge", "2a", 0, 0, 0], ["Se", "4e", 0.3106, 0.1727, 0.7964], ["O", "4e", 0.1951, 0.0891, 0.242], ["O", "4e", 0.2882, 0.7128, 0.5872], ["O", "4e", 0.2839, 0.1604, 0.9828]], "relaxed_in": "r²SCAN", "starting_structure": "a calculated one from the Materials Project"}, "values": {"stable_charges": null, "transition_levels": null, "formation_energy_with_fermi_level_at_valence_band_top_eV": null, "formation_energy_with_fermi_level_in_mid_gap_eV": null}, "ground_state": {"method": "r²SCAN", "program": "our DFT code", "energy_above_hull_meV_per_atom": 0, "magnetic_order": "none"}, "notes_on_the_results": {"notes": ["The band edges are HSE06's, by our DFT code, 5.8 eV apart. Aligned by the mean electrostatic potential, HSE06's valence-band top lies 0.70 eV below r²SCAN's, and its conduction-band bottom 0.43 eV above r²SCAN's, whose gap is 4.70 eV with the supercell's settings. Unless it is said below, a deep level stays put while those edges move, so its depth changes by that edge's shift.", "The defect's levels aren't settled, since at a charge of +4 the whole cell rearranged. Started from the same rearrangement, the perfect supercell gains nothing that matters in PBEsol, so the rearrangement is the defect's own, and reaches too far for this cell.", "The study goes on without counting those runs of the defect, so none of the numbers below is settled. As the Fermi level rises through the gap, the defect's charge goes from +4 to +2, then +1, then 0, then −1, then −2. (+4/+2) lies 0.56 eV above the valence-band top and 5.26 eV below the conduction-band bottom. It takes more than one electron at once (negative U), and there the charge +3 lies 0.34 eV higher. (+2/+1) lies 2.54 eV above the valence-band top and 3.29 eV below the conduction-band bottom. (+1/0) lies 2.97 eV above the valence-band top and 2.86 eV below the conduction-band bottom. (0/−1) lies 4.26 eV above the valence-band top and 1.57 eV below the conduction-band bottom. (−1/−2) lies 4.65 eV above the valence-band top and 1.17 eV below the conduction-band bottom.", "At a charge of +2, it has 4 O at 2.13 to 2.55 Å. At a charge of +1, with one unpaired electron and 64% of the atoms' spin on one Se, it has 2 O at 1.82 to 2.06 Å. At a charge of +4, it has 4 O at 1.77 to 1.90 Å, and one O atom has moved 1.2 Å towards it. At a charge of 0, it has 3 O at 1.78 to 2.12 Å, and one Se atom has moved 1.1 Å away from it. At a charge of −1, with one unpaired electron and 77% of the atoms' spin on one Se, it has 3 O at 1.85 to 2.03 Å, and one Se atom has moved 1.3 Å away from it.", "Formation energy, not settled: 4.93 eV with the Fermi level in mid-gap (−1.65 eV at the valence-band top and 2.24 eV at the conduction-band bottom), under the conditions of growth that favour the defect most, with a chemical potential, counted from the element at 0 K, of −3.12 eV for Ge, in equilibrium with elemental Se and solid GeO₂ from the Materials Project. Under the conditions that favour it least, it costs 0.39 eV more. Where the energy is below zero, the defect would form until it had moved the Fermi level.", "At a charge of 0 the defect can capture a hole from the valence-band top, which frees 2.97 eV. Its luminescence isn't settled, since its levels aren't, so these numbers are only for information. The atoms then rearrange, by 21.0 amu^½ Å in mass-weighted distance, and give 1.02 eV to phonons, so the emission peaks at 1.95 eV. Of that relaxation, 0.26 eV is the correction for the cell's size, mostly for the ions' polarisation beyond it. The motion and its forces are only those within the cell. An atom moves by 1.5 Å or more, so that distance is too long if a like site lies nearer. By the forces that set off that motion, the phonons' mean energy is 51 meV, and so the Huang–Rhys factor is 20. That makes the band 0.53 eV wide at half its height in the cold, and 0.62 eV at 300 K. The two states' parabolas cross 0.94 eV up, which is the classical barrier to capture without light. Any error in HSE06's gap passes into these energies.", "At a charge of +4 at least one starting structure didn't settle, or rearranged the whole cell, and is left out.", "These further numbers aren't settled. Another state at a charge of +4 isn't counted, since the whole cell rearranged. If it is counted, then by r²SCAN's own states, at +4, +3, +2, +1, 0, −1 and −2, (+4/+2) lies 1.02 eV above the valence-band top."]}, "run_times": {"this_property": ["Our DFT code, r²SCAN single point (18 atoms, 40 k-points): 8 s on 4 vCPUs (AMD EPYC).", "Our DFT code, HSE06 single point with band energies (18 atoms, 24 k-points, bands at 5 k-points): 74 s on 16 vCPUs (AMD EPYC).", "Our DFT code, r²SCAN single point with band energies (18 atoms, 72 k-points, bands at 4 k-points): 12 s on 4 vCPUs (AMD EPYC).", "Our DFT code, r²SCAN DFPT Γ-point phonons, permittivity and Born charges with their ground state (18 atoms, 40 k-points, further k-points of its own for the field's response): 30 s on 16 vCPUs (AMD EPYC).", "pydefect, finite-size charge corrections, 31 runs: 2 to 4 s each on 4 vCPUs, summing to 83 s.", "Its runs, timed or not, include those on the perfect crystal, and any on an element, but not those behind its hull of competing phases."]}}